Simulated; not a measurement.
{"formula": "Au4Ga3", "space_group": "I4/mmm", "property": "optical response and colour of a metal", "method": {"name": "r²SCAN", "program": "dft", "known_error": "In our tests on 21 metals, its reflectance near 633 nm missed the measured one by 4 percentage points in the median, but by 19 to 28 in copper, TiN and AuAl₂, and in an earlier test by 38 in VN."}, "notes": ["The spectrum is that of independent particles, without local fields or spin–orbit coupling. The free electrons' damping isn't calculated, but taken as 0.1 eV. The transitions between bands are smeared by 0.1 eV, and their lifetimes, which would smooth peaks and dips, are left out.", "A reflectance is a flat surface's at normal incidence, and the colour is that of its mirror reflection in daylight. They and ε are means over polarisations. The film is free-standing and has that mean ε, and the sunlight is AM1.5G. The sphere is far smaller than the wavelength, and a value for a range is a mean over photon energy.", "r²SCAN puts the filled d bands of Au too high, so any transitions from them begin too low, in a true metal by some tenths of an eV.", "The lowest plasmon is taken as the first energy at which ε₁ rises through zero with an ε₂ under 2, or under 5 if that zero is sharp. The strongest peak of energy loss can lie far higher. Over 8 eV ε₁ often grazes zero, so the plasmon can be many eV wide, and another zero could have counted. Its energy hasn't been tested against measurement."], "values": {"unscreened_plasma_energy_of_free_electrons_eV": 5.86, "least_unscreened_plasma_energy_over_polarisations_eV": 4.1, "polarisation_of_plasmon_and_onset": "across c", "lowest_plasmon_eV": 10.88, "interband_onset_eV": null, "reflectance_percent": {"450 nm": 67, "550 nm": 68, "633 nm": 73, "650 nm": 73}, "permittivity_at_633_nm": {"ε1": -17, "ε2": 25}, "interband_ε2": {"0.5 eV": 83, "0.75 eV": 67, "1 eV": 74, "1.25 eV": 46, "1.5 eV": 36, "2 eV": 23, "3 eV": 14, "5 eV": 5.0}, "plasmonic_quality_−ε1/ε2_at_633_nm": 0.7, "colour_CIELAB": {"L*": 87, "a*": 1, "b*": 2, "C*": 2}, "sunlight_absorbed_by_an_opaque_piece_percent": 27, "daylight_through_a_10_nm_film_percent": 18, "width_of_hyperbolic_range_eV": 0.0, "absorption_of_a_small_sphere_in_water_um2_per_um3": {"400 to 700 nm": 12, "700 to 1350 nm": 2.7}, "mean_interband_ε2_from_800_to_2500_nm": 61}, "structure": {"cell": {"a": 3.611, "c": 18.641}, "sites": [["Au", "4e", 0, 0, 0.1541], ["Au", "4e", 0, 0, 0.4279], ["Ga", "2a", 0, 0, 0], ["Ga", "4e", 0, 0, 0.292]], "relaxed_in": "r²SCAN", "starting_structure": "a calculated one from the Alexandria database"}, "ground_state": {"method": "r²SCAN", "program": "dft", "energy_above_hull_meV_per_atom": 59, "magnetic_order": "none"}, "notes_on_the_results": {"notes": ["The free electrons' plasma energy is 5.86 eV (6.6 across c and 4.1 along c). The plasmon is given for light polarised across c, where the crystal conducts best. With the transitions between bands, the lowest plasmon lies at 10.88 eV, where that polarisation's ε₁ rises through zero and ε₂, with the free electrons' part, is 1.7.", "For light polarised across c, the ε₂ of the transitions between bands is already over 1 at 0.3 eV, the lowest energy that is looked at, so no onset is given. A clear window, in which it stays under 1 just above the plasmon, is looked for only where the plasmon lies under 5 eV.", "At 633 nm, depending on the polarisation, it reflects 75% across c and 67% along c, a contrast of 8 points.", "The absorption of a small sphere of it in water has no strong, clear peak between 0.5 and 5 eV, but rises to 107 μm² per μm³ by 5 eV. The sphere's plasmon needs ε₁ near −3.5 and a small ε₂.", "From 0.49 eV to 1.02 eV, ε₁ is negative for one polarisation and positive for another. But to count as hyperbolic it has to be larger in size than ε₂ in both, and no such range is 0.05 eV wide. Within that stretch it comes nearest at 0.84 eV, where ε is −39 + 75i across c and 29 + 78i along c."]}, "run_times": {"this_property": ["r²SCAN single point with independent-particle optics (7 atoms, 576 k-points, 96 bands, k·p interpolation between the k-points): 54 s on 4 vCPUs (AMD EPYC)."]}}